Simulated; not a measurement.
{"formula": "Zr3GeC", "space_group": "Cmcm", "property": "Bader charges", "method": {"name": "r²SCAN, with Bader's analysis of the density", "program": "our DFT code", "known_error": "In our tests on over 100 crystals, our DFT code's and VASP's mean charges of an element differed by 0.01 e in the median, and by about 0.3 e at most, in perchlorates, where our DFT code's match a calculation with all the electrons."}, "notes": ["A Bader charge is not an oxidation state: in a salt it's usually smaller, and in an alloy it also counts how the atoms share the space.", "Our own script averages the atoms' charges, and gives any maximum of the density on a bond between two like atoms of a non-metal or metalloid to those atoms.", "Electrons between the atoms, as in an electride, count as an atom's unless the density has a maximum there."], "values": {"mean_charges_e": {"Zr": 1.37, "Ge": -1.87, "C": -2.24}, "mean_basin_volumes_Å3": {"Zr": 15.6, "Ge": 25.7, "C": 15.1}, "electrons_outside_the_atoms_per_formula_unit": 0.02}, "structure": {"cell": {"a": 3.513, "b": 11.264, "c": 8.856}, "sites": [["Zr", "4c", 0, 0.0567, 0.25], ["Zr", "8f", 0, 0.3702, 0.0506], ["Ge", "4c", 0, 0.7491, 0.25], ["C", "4a", 0, 0, 0]], "relaxed_in": "r²SCAN", "starting_structure": "a calculated one, made by putting other elements into a structure from the Materials Project or the Crystallography Open Database and relaxing it with the learned potential PET-OMat"}, "ground_state": {"method": "r²SCAN", "program": "our DFT code", "energy_above_hull_meV_per_atom": 0, "magnetic_order": "none"}, "notes_on_the_results": {"notes": ["The density has maxima away from the nuclei, whose 0.02 electrons per formula unit belong to no atom."]}, "run_times": {"this_property": ["Our DFT code, r²SCAN single point with Bader charges (10 atoms, 576 k-points): 36 s on 4 vCPUs (AMD EPYC)."]}}